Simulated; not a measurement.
{"formula": "Y2In2Ga", "space_group": "C2/m", "property": "orbital make-up of the electronic states", "method": {"name": "r²SCAN, with Löwdin's projections of the states", "program": "our DFT code", "known_error": "In our tests on 61 crystals, our DFT code and VASP agreed within 0.05 eV on a centre and 1 point on a share nine times in ten, but another choice of orbitals often changes a share by 10 to 60% of itself, and typically moves a centre by 0.1 eV, or by 0.3 for an early metal's d and 0.7 for a metal's p."}, "notes": ["Our DFT code projects the states on free atoms' orbitals, made orthogonal by Löwdin's method, and our own script averages over energy, so counts and shares are approximate.", "A shell's centre is the mean energy of the middle 80% of its filled states, over all its element's atoms, and its marks are the means around their 10% and 90% points. Its count includes its share of the bonds, so a formally empty shell has one too.", "Energies are from the Fermi level, and states are counted down to −17 eV. A shell may have gaps between its marks, so its centre is a mean and needn't be a level. Weight in a distant band can pull a mark far out, and the centre too.", "Densities of states are of both spins, and are converged to about 5%, except beside narrow peaks and in dips. Those at the Fermi level are averaged over about 0.1 eV, so beside a steep edge they take in its tail.", "The rest of the states lies in shells that aren't named, such as most elements' outer s, or in no orbital, as between the atoms. Most metals' empty p shells aren't projected on, so their neighbours' counts and shares take in part of that weight.", "The d shell of Y is wide enough to take in part of the neighbours' states, so its weight in the filled states and at the Fermi level can be too high.", "These states are calculated without spin–orbit coupling, which would split In 5p."], "values": {"filled_shells": {"Y 4d": {"electrons_per_atom": 2.0, "centre_eV": -1.69, "lower_mark_eV": -5.8, "upper_mark_eV": -0.2}, "In 5s": {"electrons_per_atom": 1.1, "centre_eV": -5.8, "lower_mark_eV": -8.4, "upper_mark_eV": -2.5}, "In 5p": {"electrons_per_atom": 2.2, "centre_eV": -2.42, "lower_mark_eV": -6.6, "upper_mark_eV": -0.6}, "Ga 4s": {"electrons_per_atom": 1.1, "centre_eV": -6.66, "lower_mark_eV": -9.0, "upper_mark_eV": -2.9}, "Ga 4p": {"electrons_per_atom": 2.3, "centre_eV": -2.82, "lower_mark_eV": -6.7, "upper_mark_eV": -0.8}}, "states_at_the_fermi_level_per_eV_per_atom": 0.62, "mean_states_per_eV_per_atom_in_ranges_from_the_fermi_level": {"−1.5 to 0 eV": 0.63, "−0.3 to 0 eV": 0.75, "0 to 0.3 eV": 0.6, "0 to 1.5 eV": 0.47}, "shares_at_the_fermi_level_percent": {"Y 4d": 67, "In 5p": 21, "Ga 4p": 6, "In 5s": 2, "Ga 4s": 1, "the rest": 4}, "states_at_the_fermi_level_per_eV_per_atom_of_its_element": {"Y 4d": 1.04, "In 5s": 0.024, "In 5p": 0.32, "Ga 4s": 0.027, "Ga 4p": 0.19}}, "structure": {"cell": {"a": 11.225, "b": 4.462, "c": 11.002, "beta": 115.31}, "sites": [["Y", "4i", 0.0098, 0, 0.1792], ["Y", "4i", 0.1816, 0, 0.6111], ["In", "4i", 0.3466, 0, 0.9446], ["In", "4i", 0.4571, 0, 0.6074], ["Ga", "4i", 0.2957, 0, 0.1825]], "relaxed_in": "r²SCAN", "starting_structure": "a calculated one from the Alexandria database"}, "ground_state": {"method": "r²SCAN", "program": "our DFT code", "energy_above_hull_meV_per_atom": 67, "magnetic_order": "none"}, "notes_on_the_results": {"notes": ["Within 1.5 eV of the Fermi level the density of states, per eV and atom and averaged over about 0.1 eV, is highest (0.78) at −1.20 eV. It stays above half of that from −2.38 to +1.28 eV, which reaches beyond those 1.5 eV. Within 1.5 eV of the Fermi level it is lowest (0.32) at +1.40 eV."]}, "run_times": {"this_property": ["Our DFT code, r²SCAN single point with density of states (10 atoms, 9×9×9 k-mesh, 16×16×16 k-mesh for the density of states): 2.2 min on 16 vCPUs (AMD EPYC)."]}}